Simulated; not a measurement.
{"formula": "Na6CaBr8", "space_group": "Fm-3m", "property": "orbital make-up of the electronic states", "method": {"name": "r²SCAN+rVV10, with Löwdin's projections of the states", "program": "our DFT code", "known_error": "In our tests on 61 crystals, our DFT code and VASP agreed within 0.05 eV on a centre and 1 point on a share nine times in ten, but another choice of orbitals often changes a share by 10 to 60% of itself, and typically moves a centre by 0.1 eV, or by 0.3 for an early metal's d and 0.7 for a metal's p."}, "notes": ["Our DFT code projects the states on free atoms' orbitals, made orthogonal by Löwdin's method, and our own script averages over energy, so counts and shares are approximate.", "A shell's centre is the mean energy of the middle 80% of its filled states, over all its element's atoms, and its marks are the means around their 10% and 90% points. Its count includes its share of the bonds, so a formally empty shell has one too.", "Energies are from the valence-band top, and states are counted down to −17 eV. A shell may have gaps between its marks, so its centre is a mean and needn't be a level. Weight in a distant band can pull a mark far out, and the centre too.", "The shares of the highest filled and the lowest empty state are means over any states that are degenerate with them. Those within 0.3 eV can differ, since a flatter band nearby can outweigh that state.", "The empty d shell of Ca is projected on for the shares, and not for the counts.", "The d shell of Ca is wide enough to take in part of the neighbours' states, so its weight in the filled states can be too high.", "These states are calculated without spin–orbit coupling, which would split Br 4p.", "The remaining notes are on the crystal's structure and ground state.", "The gap of a halide in r²SCAN+rVV10 is typically 25 to 35% too narrow, by our tests."], "caution": "Some of these results are doubtful; see the notes after them.", "structure": {"cell": {"a": 11.808}, "sites": [["Na", "24d", 0, 0.25, 0.25], ["Ca", "4a", 0, 0, 0], ["Br", "8c", 0.25, 0.25, 0.25], ["Br", "24e", 0.2441, 0, 0]], "relaxed_in": "r²SCAN+rVV10", "starting_structure": "a calculated one from the Alexandria database"}, "values": {"filled_shells": {"Br 4p": {"electrons_per_atom": 5.7, "centre_eV": -0.91, "lower_mark_eV": -1.8, "upper_mark_eV": -0.3}}, "shares_within_0.3_eV_of_the_valence_band_top_percent": {"Br 4p": 99, "the rest": 1}, "shares_within_0.3_eV_of_the_conduction_band_bottom_percent": {"Br 4p": 3, "the rest": 97}, "shares_of_the_highest_filled_state_percent": {"Br 4p": 100}, "shares_of_the_lowest_empty_state_percent": {"the rest": 100}}, "ground_state": {"method": "r²SCAN+rVV10", "program": "our DFT code", "energy_above_hull_meV_per_atom": 1, "magnetic_order": "none"}, "notes_on_the_results": {"notes": ["The rest of the states lies in shells that aren't named, such as most elements' outer s, or in no orbital, as between the atoms. At the conduction-band bottom it is so large that the named shells are a poor description. Most metals' empty p shells aren't projected on, so their neighbours' counts and shares take in part of that weight."]}, "run_times": {"this_property": ["Our DFT code, r²SCAN+rVV10 single point with density of states, 2 runs (15 atoms, 4×4×4 k-mesh, 8×8×8 k-mesh for the density of states): 13 to 20 s each on 16 vCPUs.", "Of these, the runs added for the analysis of the shells (methods run: r²SCAN+rVV10) used 3.5 vCPU-minutes.", "Of these, the runs added for the analysis of the band edges (methods run: r²SCAN+rVV10) used 5.3 vCPU-minutes.", "A calculation may also rest on runs that weren't added for it."]}}